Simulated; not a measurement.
{"formula": "TiNbVZn", "space_group": "P4mm", "property": "orbital make-up of the electronic states", "method": {"name": "r²SCAN, with Löwdin's projections of the states", "program": "our DFT code", "known_error": "In our tests on 61 crystals, our DFT code and VASP agreed within 0.05 eV on a centre and 1 point on a share nine times in ten, but another choice of orbitals often changes a share by 10 to 60% of itself, and typically moves a centre by 0.1 eV, or by 0.3 for an early metal's d and 0.7 for a metal's p."}, "notes": ["Our DFT code projects the states on free atoms' orbitals, made orthogonal by Löwdin's method, and our own script averages over energy, so counts and shares are approximate.", "A shell's centre is the mean energy of the middle 80% of its filled states, over all its element's atoms, and its marks are the means around their 10% and 90% points. Its count includes its share of the bonds, so a formally empty shell has one too.", "In our tests against measurement (in arXiv:1505.05245 and arXiv:2007.11150), r²SCAN put the d states of Zn and Cd 1.6 to 3.2 eV too high.", "Energies are from the Fermi level, and states are counted down to −17 eV. A shell may have gaps between its marks, so its centre is a mean and needn't be a level. Weight in a distant band can pull a mark far out, and the centre too.", "Densities of states are of both spins, and are converged to about 5%, except beside narrow peaks and in dips. Those at the Fermi level are averaged over about 0.1 eV, so beside a steep edge they take in its tail.", "The rest of the states lies in shells that aren't named, such as most elements' outer s, or in no orbital, as between the atoms. Most metals' empty p shells aren't projected on, so their neighbours' counts and shares take in part of that weight.", "The remaining notes are on the crystal's structure and ground state.", "r²SCAN can give a metal moments that are too large, or that the real one lacks, and can choose the wrong order."], "values": {"filled_shells": {"Ti 3d": {"electrons_per_atom": 3.0, "centre_eV": -1.31, "lower_mark_eV": -3.4, "upper_mark_eV": -0.2}, "Nb 4d": {"electrons_per_atom": 4.6, "centre_eV": -1.84, "lower_mark_eV": -4.0, "upper_mark_eV": -0.4}, "V 3d": {"electrons_per_atom": 4.0, "centre_eV": -1.34, "lower_mark_eV": -2.7, "upper_mark_eV": -0.3}, "Zn 3d": {"electrons_per_atom": 9.9, "centre_eV": -7.16, "lower_mark_eV": -7.3, "upper_mark_eV": -7.0}}, "states_at_the_fermi_level_per_eV_per_atom": 1.02, "mean_states_per_eV_per_atom_in_ranges_from_the_fermi_level": {"−1.5 to 0 eV": 1.18, "−0.3 to 0 eV": 1.12, "0 to 0.3 eV": 0.81, "0 to 1.5 eV": 0.77}, "shares_at_the_fermi_level_percent": {"V 3d": 33, "Ti 3d": 27, "Nb 4d": 23, "the rest": 17}, "states_at_the_fermi_level_per_eV_per_atom_of_its_element": {"Ti 3d": 1.09, "Nb 4d": 0.95, "V 3d": 1.34, "Zn 3d": 0.02}}, "structure": {"cell": {"a": 3.245, "c": 5.947}, "sites": [["Ti", "1a", 0, 0, 0], ["Nb", "1a", 0, 0, 0.4832], ["V", "1b", 0.5, 0.5, 0.2486], ["Zn", "1b", 0.5, 0.5, 0.7527]], "relaxed_in": "r²SCAN", "starting_structure": "a calculated one from the Alexandria database"}, "ground_state": {"method": "r²SCAN", "program": "our DFT code", "energy_above_hull_meV_per_atom": 90, "magnetic_order": "antiferromagnetic"}, "notes_on_the_results": {"notes": ["Within 1.5 eV of the Fermi level the density of states, per eV and atom and averaged over about 0.1 eV, is highest (1.44) at −0.90 eV. It stays above half of that from −2.83 to +0.42 eV, which reaches beyond those 1.5 eV. Within 1.5 eV of the Fermi level it is lowest (0.58) at +0.85 eV."]}, "run_times": {"this_property": ["Our DFT code, r²SCAN single point with density of states (8 atoms, 8×8×8 k-mesh, 15×15×15 k-mesh for the density of states, spin-polarised): 44 s on 16 vCPUs (AMD EPYC)."]}}